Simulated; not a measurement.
{"formula": "CsCdScSe3", "space_group": "P2_1/m", "property": "electric field gradients and quadrupole couplings", "method": {"name": "r²SCAN+rVV10", "program": "dft", "known_error": "In our tests on 74 crystals, 83 quadrupole couplings of various elements lay typically 10% from the measured ones, and within 25% four times in five, though small ones can be far off."}, "notes": ["The gradients are for atoms at rest. Vzz is the tensor's principal value of largest size. A coupling is the size of eQVzz/h, for the isotope's tabulated quadrupole moment Q (Stone, IAEA, INDC(NDS)-0833, 2021). A site's number counts its element's sites in the structure's order.", "The remaining notes are on the crystal's structure and ground state.", "The gap in r²SCAN+rVV10 is typically 20 to 30% too narrow, by our tests."], "caution": "Some of these results are doubtful; see the notes after them.", "structure": {"cell": {"a": 9.13, "b": 4.105, "c": 10.36, "beta": 111.99}, "sites": [["Cs", "2e", 0.2333, 0.25, 0.2555], ["Cd", "2e", 0.0813, 0.25, 0.6176], ["Sc", "2e", 0.6679, 0.25, 0.1248], ["Se", "2e", 0.1275, 0.25, 0.8782], ["Se", "2e", 0.5191, 0.25, 0.8549], ["Se", "2e", 0.7685, 0.25, 0.4389]], "relaxed_in": "r²SCAN+rVV10", "starting_structure": "a calculated one from the Alexandria database"}, "values": {"sites": {"Cs": {"Vzz_1e21_V_per_m2": -4.9, "asymmetry": 1.0, "isotope": "133Cs", "quadrupole_coupling_size_MHz": 0.407, "highest_NQR_line_MHz": 0.078}, "Cd": {"Vzz_1e21_V_per_m2": -4.87, "asymmetry": 0.39}, "Sc": {"Vzz_1e21_V_per_m2": 1.16, "asymmetry": 0.78, "Vzz_axis": "towards a neighbouring Se", "isotope": "45Sc", "quadrupole_coupling_size_MHz": 6.2, "highest_NQR_line_MHz": 1.24}, "Se1": {"Vzz_1e21_V_per_m2": 15.3, "asymmetry": 0.42}, "Se2": {"Vzz_1e21_V_per_m2": 2.2, "asymmetry": 0.46}, "Se3": {"Vzz_1e21_V_per_m2": 9.0, "asymmetry": 0.48}}}, "ground_state": {"method": "r²SCAN+rVV10", "program": "dft", "energy_above_hull_meV_per_atom": 42, "magnetic_order": "none"}, "notes_on_the_results": {"notes": ["Where the asymmetry is near 1, Vzz's sign and axis say little."]}, "run_times": {"this_property": ["r²SCAN+rVV10 single point with electric field gradients (12 atoms, 120 k-points): 15 s on 16 vCPUs (Intel Xeon)."]}}